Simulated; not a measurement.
{"material": "amorphous In₆₇Zn₁₈Sn₁₅ oxide", "family": "amorphous oxide semiconductors", "design": {"base": "In", "second": "Zn", "second_percent": 18, "third": "Sn", "third_percent": 15, "fourth": null, "fourth_percent": 0}, "nominal_atomic_percent": {"In": 26.96, "O": 59.76, "Sn": 6.04, "Zn": 7.24}, "method": "One cell of this glass, which learned potentials quenched from the melt and DFT then relaxed. One cell's values scatter about the glass's. Springs kept the hot anions from pairing. So fast a quench leaves more disorder than a real glass has, and the composition may really crystallise or unmix. VASP then calculated the cells in r²SCAN+rVV10 at one k-point, without spin. A cell counts as relaxed if no force is over 0.15 eV/Å. A learned potential proposes how the ions follow a strain or a field, and directions in which it slides are pinned. That can leave one cell's modulus a fifth too high. The moduli are Voigt's averages, an upper bound. Neighbours are counted within 1.32 times the cation's usual distance to its three nearest anions, and their means are over the cations. The mean bond length averages each kind of bond's median. The formation energy is from the elements' crystals and molecules, whose runs had their own cutoff and k-meshes, with no correction. The electrons' responses are plain r²SCAN's. The spectrum is of independent electrons on a finer mesh, with the empty bands raised by HSE06's shift. Tauc's line is fitted where α is 30,000 to 200,000 per cm, and no gap is given where it ends well below the cells' lowest transitions. The index is at 633 nm, from ε∞ in a finite field, with that spectrum's dispersion.", "check_against_measurements": {"summary": "Against measurements on dense films and bulk glasses of oxides and oxynitrides, this method's mean error, and its root-mean-square error in a change, were: density 1% low and 5% (45 cases); Young's modulus 18% low and 21% (29 cases); index 1% high and 3% (34 cases); dielectric constant κ 3% low and 37% (76 cases); Tauc gap 13% low and 23% (31 cases, and 1 with no value). Over amorphous materials of all sorts, they were 1% high and 2% for 50 bond lengths, and 1% high and 13% for 53 coordination numbers. No formation energy or thermal conductivity was compared.", "properties": {"density": {"bar": "met", "least_change_taken_as_resolved": "12%"}, "Young's modulus": {"bar": "missed, with an error in a change of 21% (23% among films), against a bar of 11% and 64% for predicting no change", "least_change_taken_as_resolved": "26%"}, "refractive index": {"bar": "missed, with an error in a change of 4.1% among films, against a bar of 3.5% and 19% for predicting no change", "least_change_taken_as_resolved": "7%"}, "dielectric constant κ": {"bar": "missed, with an error in a change of 37% (45% among films), against a bar of 15% and 90% for predicting no change", "least_change_taken_as_resolved": "57%"}, "mean bond length": {"bar": "missed, with an error in a change of 2.7% among films, against a bar of 2% and 22% for predicting no change", "least_change_taken_as_resolved": "4%"}, "mean coordination number": {"bar": "missed, with an error in a change of 13% (15% among films), against a bar of 10% and 69% for predicting no change", "least_change_taken_as_resolved": "17%"}}}, "atoms_in_the_cell": {"In": 28, "O": 62, "Sn": 6, "Zn": 8}, "density_g_per_cm3": 6.653, "youngs_modulus_gpa": 94.948, "mean_coordination": 5.357, "mean_bond_length_angstrom": 2.114, "formation_energy_ev_per_atom": -1.749, "bulk_modulus_gpa": 119.777, "shear_modulus_gpa": 34.706, "failures": [], "structure_from_the_learned_potential": {"cubic_cell_side_angstrom": 11.087, "positions_angstrom": {"In": [[2.315, 1.172, 0.246], [4.857, 10.888, 9.077], [1.8, 9.436, 2.84], [5.743, 9.127, 3.388], [10.189, 1.818, 11.077], [0.203, 1.432, 8.093], [7.881, 7.395, 1.169], [9.75, 9.729, 10.088], [0.694, 7.124, 0.191], [8.467, 10.261, 6.276], [4.046, 8.64, 0.449], [0.659, 4.662, 8.214], [3.756, 7.07, 8.206], [7.044, 10.853, 0.208], [4.721, 5.225, 5.189], [3.037, 4.974, 10.692], [7.732, 1.448, 8.459], [3.989, 0.724, 2.972], [1.651, 9.803, 8.98], [5.399, 2.869, 0.063], [9.192, 4.865, 9.887], [1.734, 7.424, 5.8], [5.284, 1.544, 5.791], [7.251, 1.564, 3.176], [3.537, 10.149, 6.256], [7.966, 4.12, 6.929], [10.782, 4.97, 4.887], [3.656, 3.137, 8.175]], "O": [[9.717, 0.735, 1.899], [10.762, 3.025, 9.291], [7.666, 8.17, 6.393], [6.777, 5.178, 5.602], [1.55, 2.889, 7.25], [3.949, 3.354, 6.024], [4.274, 1.428, 1.059], [4.102, 5.085, 3.261], [5.39, 2.046, 3.796], [2.706, 5.083, 8.601], [10.31, 9.168, 6.459], [7.358, 5.805, 2.745], [0.269, 6.246, 6.803], [2.062, 9.34, 4.914], [8.841, 5.787, 7.934], [6.153, 1.166, 10.02], [1.713, 5.394, 1.167], [7.669, 5.822, 10.938], [9.548, 3.752, 0.609], [1.928, 0.341, 2.266], [4.94, 4.931, 0.462], [4.769, 9.169, 7.771], [0.479, 0.352, 10.024], [7.909, 8.467, 3.314], [9.502, 0.889, 7.138], [4.033, 9.76, 2.389], [3.46, 6.404, 6.245], [3.188, 10.406, 10.301], [8.556, 0.128, 4.438], [8.577, 9.412, 0.738], [6.923, 10.791, 2.274], [7.073, 2.844, 1.445], [10.764, 9.336, 3.352], [3.284, 7.151, 10.252], [3.136, 0.903, 4.937], [5.27, 10.481, 5.01], [8.775, 0.509, 10.15], [8.026, 3.432, 8.915], [4.182, 1.001, 7.546], [7.099, 2.185, 6.542], [0.032, 5.67, 9.929], [2.068, 8.245, 1.261], [1.464, 11.048, 7.263], [8.684, 8.436, 8.801], [1.43, 3.902, 4.194], [10.006, 7.218, 1.33], [1.04, 6.632, 4.001], [8.607, 2.94, 3.829], [0.765, 2.388, 1.189], [5.955, 9.383, 10.214], [9.411, 6.681, 5.018], [2.943, 2.817, 10.173], [0.263, 8.557, 9.788], [9.965, 3.666, 6.259], [0.342, 1.256, 4.798], [2.324, 8.51, 7.505], [5.345, 3.782, 9.176], [10.181, 4.969, 2.881], [7.081, 10.566, 7.82], [5.841, 6.771, 8.515], [5.74, 7.777, 1.498], [5.555, 7.318, 4.409]], "Sn": [[8.418, 4.173, 2.231], [6.687, 8.562, 8.3], [9.025, 10.114, 2.72], [9.592, 7.402, 7.112], [2.052, 2.47, 5.364], [7.448, 6.855, 4.66]], "Zn": [[0.495, 10.447, 5.598], [2.279, 5.424, 3.07], [6.108, 5.428, 9.869], [0.305, 1.315, 2.811], [10.461, 7.304, 3.184], [9.562, 1.946, 5.328], [0.236, 4.229, 1.449], [5.339, 5.934, 2.108]]}}, "structure_relaxed_by_dft": {"cubic_cell_side_angstrom": 11.075, "positions_angstrom": {"In": [[2.313, 1.165, 0.244], [4.855, 10.88, 9.064], [1.805, 9.418, 2.843], [5.736, 9.116, 3.389], [10.183, 1.815, 11.064], [0.213, 1.422, 8.078], [7.87, 7.394, 1.171], [9.732, 9.717, 10.078], [0.69, 7.114, 0.188], [8.444, 10.253, 6.271], [4.051, 8.633, 0.444], [0.655, 4.649, 8.196], [3.745, 7.045, 8.192], [7.033, 10.85, 0.219], [4.719, 5.216, 5.178], [3.034, 4.967, 10.677], [7.73, 1.445, 8.457], [3.995, 0.716, 2.958], [1.656, 9.779, 8.978], [5.404, 2.862, 0.053], [9.185, 4.853, 9.878], [1.724, 7.418, 5.797], [5.29, 1.546, 5.783], [7.251, 1.563, 3.183], [3.525, 10.158, 6.25], [7.958, 4.116, 6.927], [10.766, 4.959, 4.879], [3.645, 3.132, 8.16]], "O": [[9.694, 0.751, 1.906], [10.747, 3.016, 9.277], [7.647, 8.161, 6.383], [6.773, 5.173, 5.6], [1.553, 2.876, 7.235], [3.95, 3.35, 6.008], [4.277, 1.42, 1.048], [4.099, 5.082, 3.249], [5.384, 2.051, 3.789], [2.697, 5.075, 8.587], [10.292, 9.161, 6.451], [7.349, 5.803, 2.747], [0.261, 6.234, 6.796], [2.067, 9.326, 4.911], [8.82, 5.786, 7.934], [6.151, 1.165, 10.007], [1.716, 5.398, 1.161], [7.669, 5.82, 10.927], [9.535, 3.742, 0.608], [1.926, 0.333, 2.254], [4.939, 4.914, 0.453], [4.748, 9.16, 7.754], [0.492, 0.345, 10.017], [7.907, 8.46, 3.321], [9.494, 0.871, 7.146], [4.025, 9.739, 2.388], [3.445, 6.384, 6.227], [3.191, 10.395, 10.294], [8.552, 0.135, 4.437], [8.568, 9.411, 0.745], [6.901, 10.779, 2.283], [7.065, 2.836, 1.447], [10.76, 9.342, 3.364], [3.293, 7.143, 10.242], [3.133, 0.896, 4.916], [5.278, 10.474, 5.012], [8.768, 0.509, 10.142], [8.009, 3.428, 8.917], [4.178, 1.008, 7.533], [7.113, 2.175, 6.525], [0.036, 5.66, 9.917], [2.054, 8.26, 1.237], [1.481, 11.024, 7.252], [8.666, 8.44, 8.787], [1.429, 3.902, 4.184], [9.993, 7.227, 1.326], [1.038, 6.631, 3.997], [8.596, 2.956, 3.836], [0.769, 2.387, 1.189], [5.951, 9.37, 10.207], [9.4, 6.669, 5.021], [2.927, 2.805, 10.152], [0.252, 8.541, 9.776], [9.963, 3.664, 6.271], [0.341, 1.26, 4.802], [2.299, 8.47, 7.517], [5.342, 3.771, 9.147], [10.17, 4.969, 2.875], [7.055, 10.56, 7.812], [5.832, 6.762, 8.5], [5.742, 7.777, 1.499], [5.539, 7.313, 4.419]], "Sn": [[8.408, 4.172, 2.226], [6.667, 8.554, 8.287], [9.02, 10.107, 2.723], [9.578, 7.394, 7.104], [2.055, 2.469, 5.348], [7.437, 6.85, 4.655]], "Zn": [[0.485, 10.433, 5.579], [2.275, 5.428, 3.059], [6.112, 5.414, 9.851], [0.31, 1.317, 2.815], [10.445, 7.299, 3.184], [9.543, 1.943, 5.333], [0.239, 4.229, 1.441], [5.337, 5.921, 2.088]]}}, "run_times": ["melt and quench on the learned potential PET-MAD-S 1.6 (with VASP's single points, to correct its pressure), 6 runs (97 to 104 atoms): 3,036 to 6,156 s each on 16 vCPUs (AMD EPYC, Intel Xeon).", "r²SCAN+rVV10 relaxation in VASP, 6 runs (97 to 104 atoms): 1,147 to 4,867 s each on 16 vCPUs (AMD EPYC, Intel Xeon).", "r²SCAN response to a field in VASP, 4 runs (97 to 102 atoms): 2,043 to 2,769 s each on 16 vCPUs (AMD EPYC).", "r²SCAN+rVV10 force constants in VASP, 4 runs (97 to 102 atoms): 1,334 to 1,787 s each on 16 vCPUs (AMD EPYC, Intel Xeon).", "r²SCAN+rVV10 elastic constants in VASP, 6 runs (97 to 104 atoms): 1,742 to 4,531 s each on 16 vCPUs (AMD EPYC, Intel Xeon).", "HSE06 levels in VASP, 4 runs (97 to 102 atoms): 311 to 453 s each on 16 vCPUs (AMD EPYC).", "r²SCAN optical spectrum in VASP, 4 runs (97 to 102 atoms): 1,594 to 2,504 s each on 16 vCPUs (AMD EPYC)."]}